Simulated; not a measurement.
{"formula": "Cd2Sn2As3P", "space_group": "C2", "property": "refractive index and optical absorption", "method": {"name": "r²SCAN+rVV10 by independent particles, moved to HSE06's gap, without excitons, local fields, phonons or spin–orbit coupling", "program": "dft", "known_error": "In our tests on 54 crystals with direct gaps over 1.2 eV, it missed the refractive index measured below the gap by 3% on average, while Abbe numbers were about a quarter too high, and absorption near the edge was often only half the measured."}, "notes": ["The remaining notes are on the crystal's structure and ground state.", "The ground state's two gaps alone don't show whether spin–orbit coupling has inverted the bands."], "caution": "Some of these results are doubtful; see the notes after them.", "structure": {"cell": {"a": 13.291, "b": 6.078, "c": 6.043, "beta": 116.79}, "sites": [["Cd", "4c", 0.1204, 0, 0.8606], ["Sn", "4c", 0.1243, 0.4886, 0.3774], ["As", "2a", 0, 0.7381, 0], ["As", "4c", 0.2502, 0.7404, 0.7494], ["P", "2b", 0, 0.2542, 0.5]], "relaxed_in": "r²SCAN+rVV10", "starting_structure": "a calculated one from the Open Quantum Materials Database"}, "values": {"refractive_index_at_long_wavelengths": 3.52, "electronic_permittivity": 12.4, "refractive_index_at_589_nm": 4.33, "refractive_index_at_589_nm_by_polarisation": {"at 12° from c": 4.28, "along b": 4.29, "at 15° from a": 4.41}, "birefringence_at_long_wavelengths": 0.082, "birefringence_at_589_nm": 0.13, "abbe_number": null, "onset_of_direct_absorption_at_1_per_μm_eV": 0.65, "onset_above_band_gap_eV": 0.14, "onset_of_direct_absorption_at_10_per_μm_eV": 1.88, "direct_absorption_at_589_nm_per_μm": 19, "efficiency_of_an_ideal_solar_cell_0.5_μm_thick_by_direct_absorption_percent": 13.7}, "ground_state": {"method": "r²SCAN+rVV10", "program": "dft", "energy_above_hull_meV_per_atom": 2, "magnetic_order": "none"}, "notes_on_the_results": {"notes": ["Every transition is moved up by 0.33 eV, which makes the least direct gap 0.51 eV, as in HSE06. That is also its band gap.", "The transition across r²SCAN+rVV10's least direct gap, at Γ, is allowed: its Kane energy 2|p|²/m is 4.1 eV, as a mean over polarisations. Another strong transition lies only 0.12 eV higher, and isn't counted.", "Some polarisation reaches 1 per μm at 0.54 eV, and at 0.70 eV all of them do, a spread of 0.16 eV.", "Up to 8 eV, the mean ε₂, smoothed, has peaks of 13 at 2.4 eV and 15 at 4.6 eV.", "Light of 589 nm lies above the direct gap, so the index there is the real part of a complex one, which we haven't tested and which can change fast with the wavelength. The mean index doesn't rise from 656 nm to 486, where it is 4.04 and 3.41, so it has no Abbe number.", "Sunlight (AM1.5G) offers 66.6 mA/cm² above the band gap of 0.51 eV, of which a film 500 nm thick on a mirror, with no reflection at its front, absorbs 60.9. With only the radiative loss of a perfect absorber with that gap, a film's efficiency would be 13.7%. That is as uncertain as the absorption near the edge.", "The shift exceeds the gap that it corrects, so the strength of the absorption near the edge is uncertain.", "Spin–orbit coupling, which is left out, narrows the least direct gap by 0.07 eV, and may move the onsets by as much.", "The onsets share the error of HSE06's gap. In our tests on 27 semiconductors to which it gave under 1 eV, HSE06 missed the measured gap by 0.2 eV on average.", "The remaining notes are on the crystal's structure and ground state.", "In r²SCAN+rVV10, a gap as narrow as this crystal's is often half the real one, or less."]}, "run_times": {"this_property": ["HSE06 single point (8 atoms, 75 k-points): 46 s on 16 vCPUs (AMD EPYC).", "HSE06 single point with band energies (8 atoms, 75 k-points, bands at 5 k-points): 2.4 min on 16 vCPUs (Intel Xeon).", "r²SCAN+rVV10 single point with independent-particle optics, 2 runs (8 atoms, 147 k-points): 55 s (1 k-point for the optics, 11 empty bands) and 28 min (40 empty bands) on 4 vCPUs (AMD EPYC).", "Together these used 2.8 vCPU-hours."]}}